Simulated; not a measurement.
{"formula": "ZnO", "space_group": "Pnma", "property": "band gap", "method": {"name": "HSE06, without phonons or spin–orbit coupling, but for the values that name the coupling", "program": "dft", "known_error": "In our tests on 31 oxides and halides of Zn, Cd, Ga, In, Ge, Sn or Sb, HSE06's gap was nearly always narrower than the measured one, by 0.55 eV on average."}, "caution": "The crystal's structure or ground state is in some doubt; see the notes after the results.", "structure": {"cell": {"a": 11.366, "b": 3.294, "c": 5.156}, "sites": [["Zn", "4c", 0.0451, 0.25, 0.206], ["Zn", "4c", 0.2088, 0.25, 0.6845], ["O", "4c", 0.0443, 0.25, 0.7865], ["O", "4c", 0.2103, 0.25, 0.299]], "relaxed_in": "r²SCAN", "starting_structure": "a calculated one from the Alexandria database"}, "values": {"band_gap_eV": 2.58, "gap_type": "direct", "valence_top_at": "Γ", "conduction_bottom_at": "Γ", "least_direct_gap_eV": 2.58, "band_gap_with_spin_orbit_eV": 2.56}, "measured": ["Measured on ZnO (P63mc): band gap 3.35 eV (300 K).", "Measured on ZnO (P63mc): band gap 3.3 eV (298 K).", "Measured on ZnO (wurtzite, P63mc): band gap 3.2 eV.", "Measured on ZnO (P63mc): band gap 3.2 eV (300 K).", "Measured on ZnO (P63mc): band gap 3.34 eV.", "Measured on ZnO (P63mc): band gap 3.37 eV (300 K)."], "ground_state": {"method": "r²SCAN", "program": "dft", "energy_above_hull_meV_per_atom": 48, "band_gap_eV": 1.28, "magnetic_order": "none"}, "notes_on_the_results": {"notes": ["The gap with spin–orbit coupling is HSE06's, less the 0.02 eV that the coupling takes from the gap in r²SCAN on this structure.", "The remaining notes are on the crystal's structure and ground state.", "The crystal lies 48 meV per atom above another structure of this formula, a measured one (COD 2300450) in space group P6_3mc."]}, "run_times": {"this_property": ["HSE06 single point with band energies (16 atoms, 96 k-points, bands at 2 k-points): 33 s on 16 vCPUs (AMD EPYC).", "r²SCAN+SOC single point with band energies (16 atoms, 48 k-points, with a search for the band edges over many further k-points): 12 s on 16 vCPUs (AMD EPYC).", "Together these used 12 vCPU-minutes.", "Of these, the runs added for a study of the band edges with spin–orbit coupling (methods run: r²SCAN+SOC) used 3.2 vCPU-minutes.", "A calculation may also rest on runs that weren't added for it."]}}